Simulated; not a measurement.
{"formula": "NaCd4P3", "space_group": "R-3m", "property": "a calculation that gave no result", "of": {"calculation": "a search for hops in a learned potential", "settings": {"ion": "Na", "by": "interstitial"}}, "method": {"name": "a search for hops in a learned potential, for the crystal as relaxed in r²SCAN", "program": "UPET 0.3.1, and the DFT code"}, "caution": "The crystal's structure or ground state is in some doubt; see the notes after the results.", "structure": {"cell": {"a": 4.346, "c": 33.447}, "sites": [["Na", "3a", 0, 0, 0], ["Cd", "6c", 0, 0, 0.2005], ["Cd", "6c", 0, 0, 0.4018], ["P", "3b", 0, 0, 0.5], ["P", "6c", 0, 0, 0.278]], "relaxed_in": "r²SCAN", "starting_structure": "a calculated one from the Open Quantum Materials Database"}, "ground_state": {"method": "r²SCAN", "program": "dft", "energy_above_hull_meV_per_atom": 0, "magnetic_order": "none"}, "notes_on_the_results": {"notes": ["No barrier is given for interstitial Na, since parts of the hops' paths, joined where the Na rests on the way, seem to cross the crystal in at least one direction at about 0.44 eV in the learned potential's smaller cell, against 0.72 by whole hops, and the search didn't follow that up. So DFT had no sound path to calculate. The search ran in the learned potential PET-MAD, in a supercell of 128 atoms that repeats every 15.0 Å, with the crystal's lattice held. The interstitial and its saddles were then relaxed again in a cell of 256 atoms (17.4 Å), whose energies are given. The potential has no notion of charge. In PET-MAD the perfect supercell is slightly unstable: relaxed from small random shifts, its atoms end up to 0.31 Å from their sites, and its energy falls by 1.2 meV per atom, or 0.16 eV in all. The hops are those of the distorted supercell, with one of each kind standing for the rest. The interstitial can rest in several forms. Form A is at (0.00, 0.00, 0.11), with 7 Cd at 2.95 to 3.18 Å and 6 P at 2.96 to 3.11 Å. Form B, which is 0.47 eV higher, is at (0.33, 0.67, 0.01), with 4 P at 2.65 to 2.85 Å, 1 Cd at 2.75 Å and 3 Na at 3.01 Å. Energies are counted from the interstitial's lowest form. The interstitial's lowest hops are one from form B to form B, in which 2 atoms move together, by 2.53 and 2.53 Å, with its saddle at 0.71 eV; one from form A to form A, of 4.35 Å along a, at 0.72 eV; one from form A to form A, of 4.57 Å, at 0.83 eV; one from form A to form B, of 4.05 Å, at 1.27 eV; one from form A to form B, of 4.69 Å, at 1.29 eV. Of 17 candidate hops, 15 were followed to a saddle, and 8 of those proved to be several hops in a row. The search dropped 1 of the 17 beforehand, for lying over about 5 eV halfway or for sliding to another resting place. As the potential relaxes them, without DFT, the hops that it followed to a saddle cross the crystal in the ab plane at 0.71 eV, which is at best an upper limit. That figure doesn't count as a value. Every barrier, place, length and energy here, but the perfect crystal's, comes from structures that the learned potential relaxed and DFT didn't. Fixed settings of the search for hops, unless a run says otherwise: BFGS relaxes the defect's forms to 0.015 eV/Å or for 150 steps, whichever comes first. Each hop is first relaxed halfway along, in up to 5 of the roomiest ways past the atoms in between. Only hops that may bear on a barrier, and a few more, get a band, by one of those ways. Another way gets one only if its middle lies below that band's top, so a lower way can be missed. A band starts with 5 to 9 images between its ends, and has springs of 1 eV/Å² and the improved tangent. FIRE moves it to 0.3 eV/Å or for 25 steps, and then, with its top image climbing and looser limits for the others, to 0.04 eV/Å or for 80 steps. A band that passes a resting place is split there. A top image that hasn't settled is then moved on its own, by BFGS. A hop is given up if its ends relax to other places, if over 0.12 eV/Å is left on its top image, or if an atom jumps over 2.2 Å between images. In a larger cell BFGS relaxes each form and saddle to 0.01 eV/Å or for 110 steps, with a saddle kept from moving along its unstable mode, or along its band if none is found. It counts as lost there if its fastest atom's distance to one of its 4 nearest neighbours changes by over 0.3 Å. Any band still running 120 minutes into the search is stopped, and so is any relaxation at 180 minutes. Fixed settings of the denser bands in PET-MAD: up to 12 hops that still have no saddle, and may decide the easiest path or the barrier that was asked for, get such bands from two starts, and keep the lower. Those have 7 to 35 images between their ends, whatever number the run has set, and springs of 5 eV/Å². FIRE moves them whole for up to 250 steps, and only then do their top images climb, by BFGS. They are given up 220 minutes into the search, and in this potential the search's other two limits on time are 180 minutes longer than usual. Within one search, any second potential only recalculates the energies, with no atom moved, and its figures aren't given here.", "The remaining notes are on the crystal's structure and ground state.", "In r²SCAN, a gap as narrow as this crystal's is often half the real one, or less."]}, "run_times": {"this_calculation": ["The learned potential PET-MAD, relaxations and nudged elastic bands for an interstitial's hops, then single points of the smaller cell in PET-OMat (129 atoms, at least 15 paths, minima and saddles relaxed again with 257 atoms): 2.7 h on 16 vCPUs (Intel Xeon)."]}}